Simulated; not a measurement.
{"formula": "Ba9In4N", "space_group": "I4/m", "property": "surface energy and work function", "of": {"face": "(1 1 0)", "termination": "Ba, with In at 1.20 Å beneath it as cut"}, "method": {"name": "r²SCAN on a slab", "program": "dft"}, "notes": ["The cut breaks 13.5 Ba–Ba (4.21 to 4.64 Å) and 10.1 Ba–In (3.64 to 3.92 Å) bonds per nm², for the two new faces together.", "The slab is bare and stoichiometric. A learned potential (PET-OMat) chose its cut and starting positions, from which r²SCAN relaxed it."], "caution": "Some of these results are doubtful; see the notes after them.", "values": {"surface_energy_J_per_m2": null, "work_function_eV": null}, "structure": {"cell": {"a": 14.096, "c": 5.958}, "sites": [["Ba", "2a", 0, 0, 0], ["Ba", "8h", 0.1126, 0.3614, 0], ["Ba", "8h", 0.3331, 0.5898, 0], ["In", "8h", 0.1123, 0.7583, 0], ["N", "2b", 0, 0, 0.5]], "relaxed_in": "r²SCAN", "starting_structure": "a calculated one, made by putting other elements into a structure from the Materials Project or the Crystallography Open Database and relaxing it with the learned potential PET-OMat", "slab": {"atoms": 28, "thickness_A": 19.9, "surface_cell": {"a": 5.96, "b": 10.4, "gamma": 73.4}}}, "ground_state": {"method": "r²SCAN", "program": "dft", "energy_above_hull_meV_per_atom": 18, "magnetic_order": "antiferromagnetic"}, "notes_on_the_results": {"notes": ["Those differ slightly, which adds to the error of any difference between the runs, and can by itself fail a check.", "The slab, or the cell that it's set against, may not have kept the crystal's state of spins and orbitals. So its figures are unreliable, and none is given as a value.", "The remaining notes are on the crystal's structure and ground state.", "DFT often gives a metal weak moments that the real one lacks, so this one's may not be real."], "on_the_method": {"known_error": "None applies, since it gives no value."}}, "run_times": {"this_property": ["The learned potential PET-OMat, first guess at the structure, which DFT may not use (14 atoms): 11 s on 4 vCPUs (AMD EPYC).", "The learned potential PET-OMat, screening and relaxations of candidate slabs, 4 runs: from 55 s (at most 96 atoms, 1 face) to 7.1 min (at most 96 atoms, 15 faces) on 16 vCPUs (AMD EPYC), summing to 11 min.", "r²SCAN relaxation in a fixed cell, 5 runs (spin-polarised, cell with vacuum): from 4.6 min (28 atoms, 21 k-points, 7 steps) to 32 min (56 atoms, 12 k-points, 7 steps) on 16 vCPUs, summing to 64 min.", "r²SCAN single point, 11 runs (spin-polarised): from 3.0 min (28 atoms, 200 k-points) to 43 min (56 atoms, 20 k-points, cell with vacuum) on 16 vCPUs, summing to 2.4 h.", "r²SCAN relaxation in a fixed cell (56 atoms, 14 k-points, spin-polarised, cell with vacuum, 7 steps): 4.2 h on 32 vCPUs (Intel Xeon).", "r²SCAN relaxation in a fixed cell, with its SCF unconverged, 2 runs (56 atoms, 14 k-points, spin-polarised, cell with vacuum): 77 min and 2.9 h (4 steps) on 32 vCPUs.", "r²SCAN relaxation in a fixed cell, out of memory (56 atoms, 14 k-points, spin-polarised, cell with vacuum): 3 s on 32 vCPUs (AMD EPYC).", "Together these used 326 vCPU-hours.", "These runs were for 6 cuts of its faces together."]}}